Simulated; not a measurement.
{"material": "amorphous Ge₁₈Sb₆Se₇₆", "nominal_atomic_percent": {"Ge": 18.0, "Sb": 6.0, "Se": 76.0}, "how_its_cells_were_made": "A learned potential (a NEP) cooled 6 melts of about 100 atoms (starting temperature 1200 K) at 0.7 K/ps, under 0.3 GPa, and another, PET-MAD, annealed them. VASP, in r²SCAN+rVV10 without spin, then relaxed each glass's atoms and volume at 0 K. The melts were cooled under a load, which was chosen to bring six trial glasses near their measured densities. So fast a quench leaves more disorder than a real glass has, and the composition may really crystallise or unmix.", "cell": "Number 2 of 6. One cell's values scatter about the glass's.", "atoms_in_the_cell": {"Ge": 18, "Sb": 6, "Se": 76}, "structure": {"method": "A learned potential's quench, last relaxed in r²SCAN+rVV10 by our DFT code.", "cubic_cell_side_angstrom": 14.553, "positions_angstrom": {"Ge": [[1.68, 11.63, 14.45], [13.33, 5.39, 10.23], [11.75, 2.46, 0.8], [5.14, 0.59, 9.71], [7.56, 13.59, 14.48], [3.48, 9.55, 2.58], [11.5, 4.73, 7.35], [14.04, 14.34, 0.56], [6.53, 3.75, 9.09], [11.56, 5.34, 13.53], [4.58, 6.05, 10.67], [2.55, 6.15, 3.42], [11.39, 10.09, 5.8], [5.57, 6.88, 1.61], [13.17, 11.93, 12.68], [4.81, 0.28, 12.76], [5.54, 1.55, 1.43], [8.92, 2.5, 6.8]], "Sb": [[9.04, 10.15, 9.22], [1.52, 10.01, 9.15], [9.77, 10.98, 13.6], [0.3, 3.82, 4.36], [2.99, 7.21, 13.34], [3.62, 12.44, 7.73]], "Se": [[1.01, 2.42, 10.06], [12.82, 9.74, 3.89], [7.91, 9.47, 12.55], [4.32, 6.11, 8.29], [2.56, 5.28, 11.63], [3.26, 14.41, 11.0], [4.45, 5.46, 0.13], [13.65, 4.75, 12.51], [14.36, 11.79, 6.33], [5.95, 13.43, 8.24], [1.31, 0.43, 6.4], [1.59, 13.97, 14.16], [13.6, 13.27, 2.66], [9.44, 4.72, 6.19], [0.19, 4.2, 8.69], [13.67, 1.51, 11.06], [2.72, 11.72, 2.04], [6.67, 0.98, 11.47], [13.61, 7.67, 9.55], [4.85, 6.64, 3.91], [7.69, 1.36, 0.39], [2.98, 10.69, 12.69], [8.44, 2.35, 9.11], [12.16, 13.8, 13.74], [4.87, 8.1, 11.79], [1.27, 9.37, 11.73], [0.37, 9.97, 4.96], [13.15, 14.09, 9.87], [12.75, 0.62, 3.73], [1.78, 4.3, 2.2], [7.95, 9.36, 7.02], [10.76, 2.05, 13.18], [2.21, 2.5, 6.05], [12.76, 5.63, 4.14], [3.97, 1.94, 14.24], [12.52, 2.55, 7.25], [12.85, 6.43, 6.33], [9.98, 8.26, 6.47], [4.23, 9.58, 4.87], [11.04, 5.13, 9.66], [9.63, 12.66, 8.52], [10.79, 1.11, 2.54], [14.08, 10.7, 14.55], [4.18, 11.99, 5.16], [6.44, 4.73, 11.24], [4.53, 2.56, 8.57], [10.45, 12.07, 4.89], [7.8, 6.08, 1.38], [7.07, 10.77, 10.79], [9.65, 4.1, 12.85], [12.77, 10.6, 7.67], [5.3, 9.18, 1.09], [11.82, 8.26, 1.09], [8.09, 12.22, 1.8], [14.09, 2.13, 0.71], [7.04, 1.85, 5.52], [10.77, 1.11, 6.41], [11.29, 7.7, 13.42], [4.07, 10.09, 8.67], [1.71, 5.71, 5.55], [8.89, 7.1, 3.18], [5.35, 12.86, 13.94], [11.66, 4.78, 1.28], [1.76, 13.57, 4.66], [8.96, 13.2, 12.63], [6.54, 5.61, 7.6], [1.18, 7.56, 8.47], [9.83, 8.97, 2.13], [5.34, 3.48, 2.82], [11.45, 10.72, 11.62], [1.65, 8.07, 2.3], [7.48, 13.88, 3.41], [5.22, 14.28, 3.01], [0.05, 12.54, 10.87], [7.48, 3.38, 3.71], [8.74, 12.81, 6.4]]}}, "density": {"method": "The volume that VASP's r²SCAN+rVV10 gave after the learned potential's quench.", "known_error": "It was about 4% under the measured density in 32 chalcogenide glasses and films.", "g_per_cm3": 4.33}, "thermal_conductivity": {"method": "Calculated by the harmonic theory of Allen and Feldman, in r²SCAN+rVV10 without spin, by our plane-wave PAW DFT code. That relaxed the cell's atoms again at its volume, to 0.003 eV/Å, and found its force constants by perturbation theory, at 300 eV and Γ. They were interpolated to 4×4×4 wavevectors, with the long-ranged forces of the Born charges. A mode's diffusivity sums its couplings to the others by the heat flux, and we gave that sum's delta function a Gaussian's standard deviation of 0.37 meV, which is four spacings of the lower half of the modes. The modes have Bose–Einstein statistics, and the structure is frozen at every temperature. Anharmonicity, the long free paths of sound waves, any electrons' heat and a film's interfaces are left out.", "known_error": "It usually reads low, and it failed its check on changes. For about 35 chalcogenide glasses and films at room temperature, it gave a median of about 0.75 of the measured value, and 0.6 to 1.15 for eight in ten. Most bulk selenides read about 0.7, as did Ge₂Sb₂Te₅, the best-measured film, while one laboratory's films and two Te-rich glasses mostly read high. It followed the changes among bulk Ge–Ga–Se glasses, but among like tellurides it did worse than assuming none. Other temperatures are unchecked, and many such glasses soften or crystallise below 600 K.", "at_300_k_w_per_m_k": 0.132, "along_x_y_and_z_at_300_k_w_per_m_k": [0.114, 0.142, 0.14], "by_temperature_w_per_m_k": {"100 K": 0.12, "150 K": 0.127, "200 K": 0.13, "250 K": 0.131, "300 K": 0.132, "400 K": 0.133, "500 K": 0.133, "600 K": 0.134}}, "dielectric_response": {"method": "Perturbation theory in r²SCAN+rVV10 by our DFT code, on one shifted k-point, with the ions' part from the harmonic modes at Γ. One soft mode can dominate that part in a cell.", "known_error": "These weren't checked against measurements, and defect levels in a quenched cell's gap can inflate them. In 99 chalcogenide cells the electronic constant was a median 6% above that of a method in VASP, and the static one 9%. In this cell, the program warned that the k-points may be too few for this response.", "electronic_dielectric_constant": 7.4, "static_dielectric_constant": 11.6, "mean_born_charges_e": {"Ge": 2.42, "Sb": 2.42, "Se": -0.77}}, "run_times": ["r²SCAN+rVV10 relaxation, perturbation theory with a field and Allen–Feldman sums in our DFT code (100 atoms): 1,168 s on 16 vCPUs (AMD EPYC)."]}